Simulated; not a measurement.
{"formula": "Au4Si", "space_group": "Im-3m", "property": "plasma frequency and Fermi velocity", "method": {"name": "r²SCAN", "program": "The DFT code and BoltzTraP2 26.3.1", "known_error": "In our tests on 28 metals, its plasma frequencies missed the measured ones by 13% in the median and were mostly too high, most of all in the magnets Fe and FeSn, at 1.7 and 2.6 times the measured."}, "notes": ["BoltzTraP2 interpolated the bands from 511 irreducible k-points. The sums over the Fermi surface are at 300 K, without spin–orbit coupling. The plasma frequency is Drude's, unscreened. All electrons are taken to have one mean free path λ, which isn't calculated. Correlations that make electrons heavier are left out."], "caution": "Some of these results are doubtful; see the notes after them.", "structure": {"cell": {"a": 5.784}, "sites": [["Au", "8c", 0.25, 0.25, 0.25], ["Si", "2a", 0, 0, 0]], "relaxed_in": "r²SCAN", "starting_structure": "a calculated one from the Open Quantum Materials Database"}, "values": {"plasma_frequency_eV": 1.31, "rms_fermi_velocity_1e5_m_per_s": 4.18, "resistivity_times_mean_free_path_1e-16_ohm_m2": 184}, "ground_state": {"method": "r²SCAN", "program": "dft", "energy_above_hull_meV_per_atom": 23, "magnetic_order": "none"}, "notes_on_the_results": {"notes": ["On their own k-mesh, these sums have 0.073 states per eV and atom at the Fermi level.", "In this method it has few carriers, whose number rests on a slight overlap of the bands, so these figures are only rough.", "The remaining notes are on the crystal's structure and ground state.", "The crystal lies 23 meV per atom above another structure of this formula, one from OQMD in space group I-42m.", "The ground state's bands, in r²SCAN, touch or overlap only slightly, and that functional can close a real gap.", "Spin–orbit coupling takes the ground state's density of states at the Fermi level from 0.08 to 0.12 per eV per atom."]}, "run_times": {"this_property": ["r²SCAN single point with band energies, 6 runs (5 atoms, 8×8×8 k-mesh): from 6 s (bands at 35 k-points) to 10 s (bands at 84 k-points) on 4 vCPUs, summing to 46 s.", "r²SCAN single point with band energies (5 atoms, 8×8×8 k-mesh, bands at 511 k-points): 8 s on 16 vCPUs (Intel Xeon).", "BoltzTraP2, band interpolation and Boltzmann transport, 4 runs (5 atoms): from 12 s (3 bands, 35 irreducible k-points) to 14 s (4 bands, 511 irreducible k-points) on 4 vCPUs (Intel Xeon), summing to 54 s.", "Together these used 8.8 vCPU-minutes."]}}